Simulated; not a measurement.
{"formula": "BaCuS2", "space_group": "P4/nmm", "property": "relaxed structure and formation energy", "method": {"name": "r²SCAN", "program": "dft", "known_error": "On compounds other than oxides and halides in our tests, it missed measured formation enthalpies by 0.06 eV per atom and volumes by 1.6% on average. Its competing phases and elements may have used any of our builds. Put on one zero, their energies agreed within 0.13 meV per atom in nine of ten, but about one magnetic run in fifty ended in another state."}, "notes": ["A learned potential took the relaxation's first steps, and DFT finished it. No distortion of lower symmetry was looked for, except any that an order of spins or orbitals brings, so the crystal may be unstable against one.", "The hull is built from a list of measured and predicted phases of these elements, in the same method. Most of those were relaxed by a learned potential and then loosely by DFT, which in a few left the potential's cell as it was.", "In our tests the cohesive energies of 22 transition metals missed by 0.4 eV per atom on average, and a compound carries its elements' errors in proportion.", "The states at the Fermi level are averaged over about 0.1 eV.", "A label such as S1 counts that element's sites, in the structure's order.", "The formation energy is relative to bcc Ba, fcc Cu and orthorhombic S₈.", "The relaxed crystal is itself among the listed phases, one from the Materials Project."], "structure": {"origin_choice": 2, "cell": {"a": 4.474, "c": 9.063}, "sites": [["Ba", "2c", 0.25, 0.25, 0.3047], ["Cu", "2c", 0.25, 0.25, 0.9072], ["S", "2a", 0.75, 0.25, 0], ["S", "2c", 0.25, 0.25, 0.6511]], "relaxed_in": "r²SCAN", "before_relaxation": {"source": "a calculated one from the Materials Project", "space_group": "P4/nmm", "origin_choice": 2, "cell": {"a": 4.488, "c": 9.074}, "sites": [["Ba", "2c", 0.25, 0.25, 0.3048], ["Cu", "2c", 0.25, 0.25, 0.9094], ["S", "2a", 0.75, 0.25, 0], ["S", "2c", 0.25, 0.25, 0.6529]]}}, "values": {"formation_energy_eV_per_atom": -1.364, "energy_above_hull_meV_per_atom": 0, "cohesive_energy_eV_per_atom": 4.32, "band_gap_eV": 0.0, "states_at_fermi_level_per_eV_per_atom": 0.42, "unenhanced_sommerfeld_coefficient_mJ_per_K2_per_mol_of_atoms": 0.99, "density_g_per_cm3": 4.85, "volume_Å3_per_atom": 22.68, "magnetic_order": "none", "dimensions_of_bonding": 3, "is_polar": false, "nearest_neighbours_Å": {"Cu–S": 2.32, "Ba–S": 3.14}, "neighbours": {"Ba": "9 S (1 at 3.14, 4 at 3.19 and 4 at 3.55 Å)", "Cu": "5 S (1 at 2.32 and 4 at 2.39 Å) [CuS₅ square pyramid]", "S1": "4 Cu at 2.39 Å and 4 Ba at 3.55 Å", "S2": "1 Cu at 2.32 Å and 5 Ba (1 at 3.14 and 4 at 3.19 Å)"}, "shortest_distances_of_other_pairs_Å": {"Cu–Cu": 3.58, "Ba–Cu": 3.6}, "lowest_mixture_of_other_formulas": [{"formula": "BaS", "space_group": "Fm-3m", "share_of_atoms": 0.5, "formation_energy_eV_per_atom": -2.428, "structure_is_from": "the Materials Project"}, {"formula": "CuS", "space_group": "R-3m", "share_of_atoms": 0.5, "formation_energy_eV_per_atom": -0.293, "structure_is_from": "our own calculations"}], "energy_above_that_mixture_meV_per_atom": -4}, "notes_on_the_results": {"notes": ["Through its 9 S, Ba shares faces with 4 Ba and 5 Cu, edges with 8 Ba, and corners with 4 Ba and 5 Cu. Through its 5 S, Cu shares faces with 5 Ba, edges with 4 Cu, and corners with 5 Ba and 4 Cu (Cu–S–Cu 139°).", "The CuS in the mixture lies 8 meV per atom below a measured form, which is in space group P6_3/mmc (COD 9009723).", "Learned potentials relaxed some other structures of this formula and put them higher, and DFT didn't calculate them. The nearest are in space groups Cmcm and P4/mmm, and are estimated to lie about 60 and 105 meV per atom higher.", "No lower state came from starting with parallel or opposed spins."]}, "run_times": {"relaxation_and_ground_state": ["The learned potential PET-MAD, first guess at the structure, which DFT may not use (8 atoms): 17 s on 4 vCPUs (AMD EPYC).", "r²SCAN single point, 10 runs: from 7 s (8 atoms, 192 k-points, light settings) to 23 s (16 atoms, 98 k-points, spin-polarised, light settings) on 4 vCPUs (AMD EPYC), summing to 2.3 min.", "r²SCAN single point, 2 runs (16 atoms, 96 k-points, spin-polarised, light settings): 11 to 14 s each on 16 vCPUs (AMD EPYC).", "r²SCAN relaxation (8 atoms, 196 k-points, 5 steps): 18 s on 4 vCPUs (AMD EPYC).", "r²SCAN single point with band energies (8 atoms, 294 k-points, bands at 126 k-points): 20 s on 4 vCPUs (AMD EPYC).", "Together these used 20 vCPU-minutes."]}}